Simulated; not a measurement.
{"formula": "CaCu4Si2", "space_group": "Cmmm", "property": "electric field gradients and quadrupole couplings", "method": {"name": "r²SCAN", "program": "dft", "known_error": "In our tests on 74 crystals, 83 quadrupole couplings of various elements lay typically 10% from the measured ones, and within 25% four times in five, though small ones can be far off."}, "notes": ["The gradients are for atoms at rest. Vzz is the tensor's principal value of largest size. A coupling is the size of eQVzz/h, for the isotope's tabulated quadrupole moment Q (Stone, IAEA, INDC(NDS)-0833, 2021). A site's number counts its element's sites in the structure's order."], "caution": "Some of these results are doubtful; see the notes after them.", "values": {"sites": {"Ca": {"Vzz_1e21_V_per_m2": 0.26, "asymmetry": 0.66, "isotope": "43Ca", "quadrupole_coupling_size_MHz": 0.253, "highest_NQR_line_MHz": 0.052}, "Cu1": {"Vzz_1e21_V_per_m2": -0.8, "asymmetry": 0.08, "Vzz_axis": "along c", "isotope": "63Cu", "quadrupole_coupling_size_MHz": 4.28, "highest_NQR_line_MHz": 2.14}, "Cu2": {"Vzz_1e21_V_per_m2": -1.17, "asymmetry": 0.6, "Vzz_axis": "along a", "isotope": "63Cu", "quadrupole_coupling_size_MHz": 6.24, "highest_NQR_line_MHz": 3.3}, "Si": {"Vzz_1e21_V_per_m2": 2.64, "asymmetry": 0.02}}}, "structure": {"cell": {"a": 4.04, "b": 12.61, "c": 4.061}, "sites": [["Ca", "2a", 0, 0, 0], ["Cu", "4i", 0, 0.3114, 0], ["Cu", "4j", 0, 0.1905, 0.5], ["Si", "4j", 0, 0.4038, 0.5]], "relaxed_in": "r²SCAN", "starting_structure": "a guess, made by putting other elements into a known structure and scaling its cell"}, "ground_state": {"method": "r²SCAN", "program": "dft", "energy_above_hull_meV_per_atom": 32, "magnetic_order": "none"}, "notes_on_the_results": {"notes": ["By Löwdin's projections, Cu1's d orbitals hold 9.75 electrons, and dxy + dx²−y² − (dxz + dyz)/2 − dz² is +0.05, with z along the axis of Vzz; Cu2's d orbitals hold 9.73 electrons, and dxy + dx²−y² − (dxz + dyz)/2 − dz² is +0.04, with z along the axis of Vzz. These counts move charge from anions to cations, so they compare only between sites with like neighbours, and to about 0.03 electron. A positive imbalance makes Vzz more positive, but uneven p orbitals, which aren't counted, often outweigh it.", "At Ca and Si, a coarser mesh of k-points may change the gradient by up to a quarter, or by 0.04 × 10²¹ V/m² where it is small."]}, "run_times": {"this_property": ["r²SCAN single point with electric field gradients, 2 runs (7 atoms): 11 s (1,920 k-points) and 18 s (3,900 k-points) on 16 vCPUs (AMD EPYC).", "r²SCAN single point (7 atoms, 864 k-points): 25 s on 4 vCPUs (AMD EPYC).", "Together these used 9.4 vCPU-minutes."]}}